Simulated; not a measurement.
{"formula": "Hf5Sn3", "space_group": "P6_3/mcm", "property": "a structure, formation energy and energy above competing phases from up to four learned potentials", "method": {"name": "a look by learned potentials, starting from the crystal as relaxed in r²SCAN", "program": "UPET 0.3.1; MACE 0.3.16; ASE 3.30", "run_in": "the learned potential PET-MAD", "as_run": ["Learned potentials relaxed the crystal again, with its symmetry kept, so the structure and all values here come from their relaxations and not from DFT's. They give no moments and no gap. This is PET-MAD's structure."], "in_general": "Up to four learned potentials, and not DFT, relax the crystal, its elements and its likeliest competing phases: PET-MAD 1.6 and PET-OMATPES, which learned r²SCAN, and PET-OMat and MACE-MPA-0, which learned PBE. The first that suits it gives the values. None has dispersion or tells magnetic orders apart. For nine in ten dense, nonmagnetic crystals, volume was within 1% of r²SCAN's, and energy above competing phases within 25 meV per atom. ASE relaxes each structure, and our own scripts compare their energies. A gas is taken as a solid, with a fixed correction to r²SCAN's gas in the potentials that learned that functional."}, "notes": ["potential | learned from | space group | volume (Å³ per atom) | formation energy (eV per atom) | height above the lowest mixture (meV per atom)", "Fixed settings of the potentials' relaxations of a crystal and its competing phases, unless a run says otherwise: BFGS moves the atoms and the cell together, in steps of up to 0.15 Å, until the forces are under 0.003 eV/Å or ten energies in a row lie within 0.04 meV per atom. It stops after 300 steps, or fewer in a cell of over 20 atoms, and has then settled only if its energy moved by under 2 meV per atom in the last fifth of those steps."], "values": {"volume_in_a_learned_potential_at_its_own_relaxed_structure_in_Å³_per_atom": 21.79, "formation_energy_in_a_learned_potential_at_its_own_relaxed_structures_in_eV_per_atom": -0.424, "energy_above_competing_phases_in_a_learned_potential_at_its_own_relaxed_structures_in_meV_per_atom": -15}, "structure": {"cell": {"a": 8.407, "c": 5.705}, "sites": [["Hf", "4d", "1/3", "2/3", 0], ["Hf", "6g", 0.2456, 0, 0.25], ["Sn", "6g", 0.6075, 0, 0.25]], "relaxed_in": "r²SCAN", "starting_structure": "a measured one from the Crystallography Open Database"}, "notes_on_the_results": {"notes": ["Learned potentials relaxed the crystal again, with its symmetry kept, so the structure and all values here come from their relaxations and not from DFT's. They give no moments and no gap. This is PET-MAD's structure.", "Relaxed Hf₅Sn₃: space group P6_3/mcm, 16 atoms in the primitive cell, 21.79 Å³ per atom, 11.90 g/cm³", "{\"group\": \"P6_3/mcm\", \"cell\": {\"a\": 8.387, \"c\": 5.722}, \"sites\": [[\"Hf\", \"4d\", \"1/3\", \"2/3\", 0], [\"Hf\", \"6g\", 0.2457, 0, 0.25], [\"Sn\", \"6g\", 0.6071, 0, 0.25]]}", "Neighbours: Hf1 has 8 Hf (2 at 2.86 and 6 at 3.53 Å) and 6 Sn at 2.95 Å. Hf2 has 5 Sn (2 at 2.88, 1 at 3.03 and 2 at 3.12 Å) and 10 Hf (8 at 3.53 and 2 at 3.57 Å). Sn has 9 Hf at 2.88 to 3.12 Å and 2 Sn at 3.38 Å.", "PET-MAD | r²SCAN | P6_3/mcm | 21.79 | −0.424 | −15", "PET-OMATPES | r²SCAN | P6_3/mcm | 21.76 | −0.434 | −28", "PET-OMat | PBE | P6_3/mcm | 22.09 | −0.372 | −13", "MACE-MPA-0 | PBE | P6_3/mcm | 22.16 | −0.391 | −24", "Each potential's energies are on its own scale. It relaxed the elements too, and the listed phases that were likeliest to compete: 10 compounds of other formulas. In PET-MAD the energy above these competing phases is −15 meV per atom, which is the height above the mixture.", "In PET-MAD, PET-OMat and MACE-MPA-0, the lowest mixture is 87% Hf₂₀Sn₁₃ (structure by analogy, space group P2/m) and 13% Hf₃Sn (from the Materials Project, space group Pm-3m), by atoms. In PET-OMATPES, it is 95% Hf₂₀Sn₁₃ (structure by analogy, space group P2/m) and 5% elemental Hf (space group P6_3/mmc), by atoms.", "Relaxing the crystal took 8 steps in PET-MAD, 6 steps in PET-OMATPES (from PET-MAD's result), 10 steps in PET-OMat and 11 steps in MACE-MPA-0."]}, "run_times": {"this_calculation": ["The learned potentials MACE-MPA-0, PET-MAD, PET-OMat and PET-OMATPES, relaxation in each, 15 runs: from 16 s (4 atoms) to 38 s (33 atoms) on 4 vCPUs, summing to 6.4 min."]}}